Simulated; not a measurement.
{"formula": "Sr2AlSnTe5", "space_group": "Cmc2_1", "property": "plasma frequency and Fermi velocity", "method": {"name": "r²SCAN+rVV10", "program": "The DFT code and BoltzTraP2 26.3.1", "known_error": "In our tests on 28 metals, its plasma frequencies missed the measured ones by 13% in the median and were mostly too high, most of all in the magnets Fe and FeSn, at 1.7 and 2.6 times the measured."}, "notes": ["BoltzTraP2 interpolated the bands from 1150 irreducible k-points. The sums over the Fermi surface are at 300 K, without spin–orbit coupling. The plasma frequency is Drude's, unscreened. All electrons are taken to have one mean free path λ, which isn't calculated. Correlations that make electrons heavier are left out."], "values": {"plasma_frequency_eV": 1.76, "rms_fermi_velocity_1e5_m_per_s": 3.81, "resistivity_times_mean_free_path_1e-16_ohm_m2": 65.0, "lowest_plasma_frequency_eV": 0.7, "highest_plasma_frequency_eV": 2.2, "resistivity_times_mean_free_path_along_best_axis_1e-16_ohm_m2": 39.2, "resistivity_times_mean_free_path_along_worst_axis_1e-16_ohm_m2": 352}, "structure": {"cell": {"a": 4.31, "b": 20.304, "c": 13.547}, "sites": [["Sr", "4a", 0, 0.1093, 0], ["Sr", "4a", 0, 0.1222, 0.3697], ["Al", "4a", 0, 0.4354, 0.2377], ["Sn", "4a", 0, 0.2192, 0.6507], ["Te", "4a", 0, 0.0457, 0.6262], ["Te", "4a", 0, 0.2771, 0.9964], ["Te", "4a", 0, 0.3137, 0.3106], ["Te", "4a", 0, 0.3594, 0.6812], ["Te", "4a", 0, 0.4996, 0.4018]], "relaxed_in": "r²SCAN+rVV10", "starting_structure": "a calculated one from the Alexandria database"}, "ground_state": {"method": "r²SCAN+rVV10", "program": "dft", "energy_above_hull_meV_per_atom": 43, "magnetic_order": "none"}, "notes_on_the_results": {"notes": ["The plasma frequency is 2.20 eV along a, 1.99 along c and 0.70 along b, with a root mean square of 1.76. On their own k-mesh, these sums have 0.27 states per eV and atom at the Fermi level.", "The resistivity times λ is 39.2 × 10⁻¹⁶ Ω m² along a, 56.1 along c and 352 along b, with a harmonic mean of 65.0."]}, "run_times": {"this_property": ["r²SCAN+rVV10 single point with band energies, 9 runs (18 atoms, 80 k-points): from 38 s (bands at 34 k-points) to 3.2 min (bands at 320 k-points) on 16 vCPUs, summing to 20 min.", "BoltzTraP2, band interpolation and Boltzmann transport, 5 runs (18 atoms, 2 bands): from 2 s (195 irreducible k-points) to 5 s (1,150 irreducible k-points) on 4 vCPUs (AMD EPYC), summing to 16 s.", "Together these used 5.5 vCPU-hours."]}}